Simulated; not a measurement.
{"formula": "MnI2", "space_group": "P-3m1", "property": "relaxed structure and ground state", "method": {"name": "PBE+D3", "program": "dft", "in_general": "The crystal is relaxed with density functional theory in a plane-wave PAW code, using PBE+D3, with spin. That is PBE, a GGA functional, with the D3(BJ) correction for dispersion forces. DFT starts from a learned potential's guess (PET-MAD or PET-OMat) where that lies near the starting structure, and from the starting structure too where the guess goes far. A few collinear magnetic orders are tried wherever a moment survives, and the relaxation keeps the starting symmetry unless such an order lowers it. All this is at 0 K, for perfectly ordered crystals, without zero-point energy, spin–orbit coupling or a Hubbard U.", "caveats": ["Spin–orbit coupling, which is left out, may narrow this gap. In our tests on 207 iodides, pooled over methods from PBE and r²SCAN to hybrids and G₀W₀, it took 0.2 eV off the gap in the median, and up to 0.5."]}, "caution": "Some of these results are doubtful; see the notes after them.", "structure": {"cell": {"a": 4.064, "c": 6.701}, "sites": [["Mn", "1a", 0, 0, 0], ["I", "2d", "1/3", "2/3", 0.2464]], "relaxed_in": "PBE+D3", "starting_structure": "a calculated one from the Materials Project", "before_relaxation": {"space_group": "P-3m1", "cell": {"a": 4.169, "c": 7.146}, "sites": [["Mn", "1a", 0, 0, 0], ["I", "2d", "1/3", "2/3", 0.2309]]}}, "values": {"volume_Å3_per_atom": 31.95, "density_g_per_cm3": 5.35, "formation_energy_eV_per_atom": -0.474, "band_gap_eV": 1.47, "least_direct_gap_eV": 1.51, "magnetic_order": "antiferromagnetic", "net_spin_moment_μB_per_formula_unit": 0.0, "largest_atomic_spin_moment_μB": 4.37}, "measured": ["Measured at an unlisted temperature: a = 4.160 Å and c = 6.820 Å (Wyckoff, Crystal Structures, volume 1, 1963; COD 9009110). The relaxed volume is 6.2% smaller. Only the cell is compared, since that entry's coordinates are uncertain."], "notes_on_the_results": {"notes": ["Relaxed MnI₂: space group P-3m1, 3 atoms in the primitive cell, 31.95 Å³ per atom, 5.35 g/cm³", "Neighbours: Mn has 6 I at 2.87 Å [MnI₆ octahedron]. I has 3 Mn at 2.87 Å.", "The strongest bonds, judged by their lengths, form layers, and the shortest contact between those is I–I at 4.13 Å.", "Formation energy: −0.474 eV per atom, from antiferromagnetic γ-Mn (space group I4/mmm, not its usual form) and solid I₂ (space group Cmce).", "D3's coefficients for Mn aren't steady in this crystal. As its lengths go from 85% to 102%, their change moves D3's energy by 98 meV per atom, by the program s-dftd3. In our tests of HSE06+D3, crystals in which it moved by over 8 meV per atom typically came out 2% larger in volume than in r²SCAN+rVV10, and others 3% smaller. So this cell and its energy may be false.", "Magnetism: antiferromagnetic, with no net moment. Spins are opposed in 2/3 of the Mn–Mn pairs at 4.06 Å. The moments within atomic spheres, whose radii are about 0.4 of each atom's shortest bond and so grow with it, are Mn ±4.37 μB.", "This is the lowest state found from six collinear starts. On the structure relaxed from parallel spins, rougher runs with fewer k-points give the states these energies in meV per Mn, by the share of Mn–Mn pairs that are opposed: this order (2/3 at 4.07 Å, all at 6.73 Å and 1/3 at 7.06 Å), −25; 2/3 at 4.07 Å, none at 6.73 Å and 1/3 at 7.06 Å, −25; 2/3 at 4.07 Å, none at 6.73 Å and 2/3 at 7.06 Å, −23; 2/3 at 4.07 Å, all at 6.73 Å and 2/3 at 7.06 Å, −22; parallel, 0. With each relaxed and with the full k-points, this state lies 26 meV per Mn below parallel spins. The list leaves out further states, from −7.2 up.", "By our own fit to the orders' energies, the Mn–Mn pairs at 4.07 Å favour opposed spins, yet this order has 1/3 of them parallel. So a non-collinear order, which this search leaves out, is likely to be lower.", "This order strains the crystal by up to 0.2% and shifts atoms by up to 0.02 Å, which is averaged out in the structure above.", "Band gap (PBE+D3): 1.47 eV, indirect. The least direct gap is 1.51 eV. That is in the zone of the magnetic cell, which is 4 times as large as the crystal's primitive cell and folds its bands. Spin–orbit coupling, which is left out, may narrow this gap. In our tests on 207 iodides, pooled over methods from PBE and r²SCAN to hybrids and G₀W₀, it took 0.2 eV off the gap in the median, and up to 0.5."], "on_the_method": {"caveats": ["D3's coefficients for Mn aren't steady in this crystal. As its lengths go from 85% to 102%, their change moves D3's energy by 98 meV per atom, by the program s-dftd3. In our tests of HSE06+D3, crystals in which it moved by over 8 meV per atom typically came out 2% larger in volume than in r²SCAN+rVV10, and others 3% smaller. So this cell and its energy may be false.", "D3's coefficients change steeply with this crystal's size, which may have given it a false cell, energy, modulus or magnetic order."]}}, "run_times": {"this_calculation": ["PBE+D3 single point, 9 runs (spin-polarised): from 3 s (6 atoms, 72 k-points, light settings) to 17 s (12 atoms, 48 k-points, light settings) on 4 vCPUs, summing to 67 s.", "PBE+D3 relaxation, 4 runs (spin-polarised): from 6 s (3 atoms, 450 k-points, 2 steps) to 9 s (3 atoms, 240 k-points, 4 steps) on 4 vCPUs, summing to 30 s.", "PBE+D3 relaxation, 3 runs (spin-polarised): from 7 s (12 atoms, 30 k-points, 6 steps) to 46 s (12 atoms, 144 k-points, 2 steps) on 16 vCPUs, summing to 64 s.", "PBE+D3 single point with band energies, 3 runs (12 atoms, 144 k-points, spin-polarised): from 10 s (bands at 33 k-points) to 21 s (bands at 66 k-points) on 16 vCPUs (AMD EPYC), summing to 45 s.", "s-dftd3, D3 dispersion energies at several volumes (3 atoms): 1 s on 4 vCPUs (AMD EPYC).", "Together these used 36 vCPU-minutes."]}}